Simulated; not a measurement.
{"formula": "NiP2Se6", "space_group": "C2", "property": "effective masses", "method": {"name": "r²SCAN+rVV10 without spin–orbit coupling or phonons, as the bare bands' conductivity masses, averaged over each edge's carriers at 300 K", "program": "The DFT code and BoltzTraP2 26.3.1", "known_error": "We have no test on the edges of a gap that may lie between d levels, whose masses depend strongly on the functional."}, "notes": ["The layers lie in the ab plane.", "A carrier's mass is the harmonic mean over directions.", "The distance to the next band is the least at one k-point, among the states within 0.1 eV of the edge.", "Coordinates of k are in the reciprocal axes of the conventional cell."], "caution": "Some of these results are doubtful; see the notes after them.", "structure": {"cell": {"a": 6.084, "b": 10.543, "c": 6.838, "beta": 106.07}, "sites": [["Ni", "2a", 0, 0, 0], ["P", "4c", 0.0515, 0.667, 0.1648], ["Se", "4c", 0.2271, 0.8501, 0.245], ["Se", "4c", 0.224, 0.1511, 0.2422], ["Se", "4c", 0.2265, -0.001, 0.7591]], "relaxed_in": "r²SCAN+rVV10", "starting_structure": "a calculated one from the Alexandria database"}, "values": {"electron_mass_mₑ": 1.2, "electron_masses_by_direction_mₑ": {"at 8° from the normal to the bc plane": 1.0, "at 8° from c": 1.1, "along b": 1.3}, "electron_mass_within_layers_mₑ": 1.2, "electron_density_of_states_mass_mₑ": 2.5, "effective_density_of_conduction_states_at_300_K_per_cm3": 9.8e+19, "conduction_bottom_at": "near k = (0.33, 0, −0.29)", "distance_to_the_next_conduction_band_eV": 0.25, "hole_mass_mₑ": 0.88, "hole_masses_by_direction_mₑ": {"at 2° from a": 0.44, "along b": 1.2, "at 2° from the normal to the ab plane": 3.8}, "hole_mass_within_layers_mₑ": 0.64, "hole_density_of_states_mass_mₑ": 1.3, "effective_density_of_valence_states_at_300_K_per_cm3": 3.9e+19, "valence_top_at": "Γ", "distance_to_the_next_valence_band_eV": 0.03}, "ground_state": {"method": "r²SCAN+rVV10", "program": "dft", "energy_above_hull_meV_per_atom": 45, "magnetic_order": "none"}, "notes_on_the_results": {"notes": ["HSE06 puts the conduction bottom near k = (0.1, 1, 0.4), so the electrons' masses may differ from these.", "The gap of these bands, 0.28 eV, is well under HSE06's with spin–orbit coupling, 0.61, but HSE06 can overstate the gaps of such compounds, so either may be the nearer.", "The remaining notes are on the crystal's structure and ground state.", "In r²SCAN+rVV10, a gap as narrow as this crystal's is often half the real one, or less."]}, "run_times": {"this_property": ["r²SCAN+rVV10 single point with band energies, 5 runs (9 atoms, 108 k-points): from 12 s (bands at 77 k-points) to 27 s (bands at 320 k-points) on 16 vCPUs (AMD EPYC), summing to 97 s.", "r²SCAN+rVV10 single point with band energies (9 atoms, 108 k-points, bands at 1 k-point): 17 s on 4 vCPUs (AMD EPYC).", "BoltzTraP2, band interpolation and Boltzmann transport (9 atoms, 4 bands, 596 irreducible k-points): 7 s on 4 vCPUs (AMD EPYC).", "Together these used 27 vCPU-minutes."]}}